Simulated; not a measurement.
{"formula": "Ca7SeCl12", "space_group": "R-3", "property": "effective masses", "method": {"name": "r²SCAN+rVV10 without spin–orbit coupling or phonons, as the bare bands' conductivity masses, averaged over each edge's carriers at 300 K", "program": "The DFT code and BoltzTraP2 26.3.1", "known_error": "We have no test on bands as narrow as its holes', whose masses depend strongly on the functional, and whose real carriers often hop as small polarons, while in our tests the electrons' masses of 12 semiconductors were 8% off HSE06's."}, "notes": ["A carrier's mass is the harmonic mean over directions.", "The distance to the next band is the least at one k-point, among the states within 0.1 eV of the edge.", "Coordinates of k are in the reciprocal axes of the conventional cell.", "The remaining notes are on the crystal's structure and ground state.", "The gap of a halide in r²SCAN+rVV10 is typically 25 to 35% too narrow, by our tests."], "caution": "Some of these results are doubtful; see the notes after them.", "values": {"electron_mass_mₑ": 0.98, "electron_masses_by_direction_mₑ": {"in the ab plane": 0.95, "along c": 1.1}, "electron_density_of_states_mass_mₑ": 2.3, "effective_density_of_conduction_states_at_300_K_per_cm3": 8.9e+19, "conduction_bottom_at": "zone-boundary point k = (0.5, 0.5, 0)", "distance_to_the_next_conduction_band_eV": 0.22, "hole_mass_mₑ": 4.6, "hole_masses_by_direction_mₑ": {"in the ab plane": 3.6, "along c": 9.7}, "hole_density_of_states_mass_mₑ": 11, "effective_density_of_valence_states_at_300_K_per_cm3": 8.9e+20, "valence_top_at": "zone-boundary point k = (0.5, 0, 0.5)", "distance_to_the_next_valence_band_eV": 0.0}, "structure": {"cell": {"a": 14.288, "c": 9.841}, "sites": [["Ca", "3a", 0, 0, 0], ["Ca", "18f", 0.0394, 0.1837, 0.3274], ["Se", "3b", 0, 0, 0.5], ["Cl", "18f", 0.032, 0.5831, 0.1561], ["Cl", "18f", 0.0384, 0.1657, 0.8293]], "relaxed_in": "r²SCAN+rVV10", "starting_structure": "a calculated one from the Alexandria database"}, "ground_state": {"method": "r²SCAN+rVV10", "program": "dft", "energy_above_hull_meV_per_atom": 42, "magnetic_order": "none"}, "notes_on_the_results": {"notes": ["With spin–orbit coupling the valence top is at Γ, so the holes' masses may differ from these."]}, "run_times": {"this_property": ["r²SCAN+rVV10 single point with band energies, 6 runs (20 atoms, 3×3×3 k-mesh): from 15 s (bands at 23 k-points) to 60 s (bands at 320 k-points) on 16 vCPUs (Intel Xeon), summing to 3.7 min.", "BoltzTraP2, band interpolation and Boltzmann transport (20 atoms, 6 bands, 482 irreducible k-points): 15 s on 4 vCPUs (AMD EPYC).", "Together these used 60 vCPU-minutes."]}}